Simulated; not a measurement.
{"formula": "ScCoRh2C", "space_group": "P4/mmm", "property": "magnetic ordering temperature, exchange couplings and magnons", "method": {"name": "r²SCAN linear response, with a classical Monte Carlo", "program": "The DFT code and UppASD 6.0.2"}, "notes": ["The spins are turned slightly, with all the electrons free to relax, and the energy is mapped on E = −Σ J e·e over pairs of unit vectors, so a positive J favours parallel spins.", "The model leaves out anisotropy, which can hold a collinear order against a small gain.", "The Curie–Weiss temperature is much rougher than an ordering temperature, and can have the wrong sign where couplings compete.", "A coupling's neighbours are the number of such pairs that an atom of its first site has, on average.", "The remaining notes are on the crystal's structure and ground state.", "r²SCAN puts the magnetic metals Cr, Fe and Co too low in energy beside many of their compounds, so one that has been made can seem unstable, most of all where that element is among its competing phases.", "r²SCAN can give a metal moments that are too large, or that the real one lacks, and can choose the wrong order."], "caution": "Some of these results are doubtful; see the notes after them.", "structure": {"cell": {"a": 4.089, "c": 3.787}, "sites": [["Sc", "1a", 0, 0, 0], ["Co", "1c", 0.5, 0.5, 0], ["Rh", "2e", 0, 0.5, 0.5], ["C", "1d", 0.5, 0.5, 0.5]], "relaxed_in": "r²SCAN", "starting_structure": "a calculated one from the Alexandria database"}, "values": {"neel_temperature_K": null, "mean_field_temperature_K": null, "curie_weiss_temperature_K": 67, "model_keeps_the_order": false, "magnon_bandwidth_meV": null, "mean_spins_by_hirshfeld_partitioning_μB": {"Co": 0.92}, "chief_couplings": [{"pair": "Co–Co", "distance_Å": 3.79, "neighbours": 2, "spins": "opposed", "J_meV": -20.3}, {"pair": "Co–Co", "distance_Å": 4.09, "neighbours": 4, "spins": "opposed", "J_meV": 3.3}, {"pair": "Co–Co", "distance_Å": 5.57, "neighbours": 8, "spins": "parallel", "J_meV": 6.1}, {"pair": "Co–Co", "distance_Å": 5.78, "neighbours": 4, "spins": "parallel", "J_meV": -3.3}, {"pair": "Co–Co", "distance_Å": 6.91, "neighbours": 8, "spins": "opposed", "J_meV": -0.32}, {"pair": "Co–Co", "distance_Å": 7.57, "neighbours": 2, "spins": "parallel", "J_meV": 2.4}]}, "ground_state": {"method": "r²SCAN", "program": "dft", "energy_above_hull_meV_per_atom": 122, "magnetic_order": "antiferromagnetic"}, "notes_on_the_results": {"notes": ["In this calculation it is a metal. The spins of Co are given the atoms' own moments, by Hirshfeld's partitioning, since the DFT code's figure for the moment that turns with each is much smaller, or of the other sign. The magnons depend on that choice, and are rough.", "All of one atom's couplings add up to: Co +63.8 meV. In such a sum each counts as positive where it favours this order. The model fades them out between 12 and 24 Å, and each sum is of the faded ones, though the chief couplings are given whole. In the model, parallel spins lie 23 meV per spin above this order, with the structure held.", "Cooled in UppASD, the model ends in a spiral or canted state, 0.60 meV per spin below this order. That gain is 1.8% of the cooled state's energy. In that state the Co–Co pairs at 5.57 Å that are parallel in this order have a mean cosine of +0.71, and the Co–Co pairs at 5.78 Å that are parallel in this order have a mean cosine of +0.42.", "In a classical Monte Carlo (UppASD) the cooled state orders at 115 K, against 251 K in mean field. Since that state isn't the collinear order that was calculated, neither of its temperatures is given as a value. Couplings from small turns may not hold so far from the calculated order, so they suggest only that turning some spins would lower it. Moments this small change their size as they turn, which the model leaves out, so the temperatures may be wrong by a factor of two or more.", "The response is on a k-mesh of 729 points, with a smearing of 0.1 eV.", "A metal's distant couplings converge slowly. In our test on 142 metals of up to 16 atoms, by the force theorem, a k-mesh 1.5 times as fine, with the couplings faded out by 36 Å, changed the mean-field temperature by a median 1%. It changed those stiffnesses and magnon speeds that we would give as values by a median 3%, and one in ten by over 14%, and it reversed the order's stability against small turns in 9 of the metals."]}, "run_times": {"this_property": ["r²SCAN single point (10 atoms, 5×5×5 k-mesh, spin-polarised, light settings): 6 s on 4 vCPUs (AMD EPYC).", "r²SCAN single point with exchange couplings (10 atoms, 9×9×9 k-mesh, spin-polarised): 5.8 min on 8 vCPUs (Intel Xeon).", "UppASD, classical Heisenberg Monte Carlo temperature scan with the model's ground state (2 spins and 928 couplings per cell, supercells of some thousands of spins): 11 min on 2 vCPUs (AMD EPYC).", "Together these used 68 vCPU-minutes."]}}